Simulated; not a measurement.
{"formula": "Cs2W3O9(TeO3)", "space_group": "P6_3", "property": "the electronic and static permittivities, Born charges and optical vibrations at Γ", "method": {"name": "the dielectric response, starting from the crystal as relaxed in r²SCAN+rVV10", "program": "our DFT code", "run_in": "r²SCAN+rVV10", "as_run": ["Our DFT code calculated the response to a field by perturbation theory in r²SCAN, and the vibrations at Γ from displacements in r²SCAN+rVV10, for the relaxed crystal."], "by_quantity": ["birefringence: r²SCAN, of the electrons alone, at long wavelengths; in size", "electronic permittivity: r²SCAN", "refractive index: r²SCAN, of the electrons alone, at long wavelengths"], "in_general": "Perturbation theory gives the electronic permittivity and, except in most magnets, the Born charges. Where it can't take the ground state's functional, another stands in. Harmonic vibrations give the ions' part. Against measurements, r²SCAN's electronic permittivity was typically 5% off (HSE06's 2%), at worst 31% high or 66% low, and the top frequency 3%. Across 120 crystals, r²SCAN's static permittivity was typically 4% off below 20, and 21% above. Our DFT code gives the electrons' response and force constants. A repeat uses VASP. Our own scripts take slopes where runs give only forces or Berry phases, impose symmetry and sum rules, find the modes, and apply Gonze and Lee's formulas."}, "notes": ["Our DFT code calculated the response to a field by perturbation theory in r²SCAN, and the vibrations at Γ from displacements in r²SCAN+rVV10, for the relaxed crystal."], "structure": {"cell": {"a": 7.319, "c": 12.295}, "sites": [["Cs", "2b", "1/3", "2/3", 0], ["Cs", "2b", "1/3", "2/3", 0.3557], ["W", "6c", 0.1474, 0.3385, 0.6631], ["Te", "2a", 0, 0, 0.4234], ["O", "6c", 0.0896, 0.5483, 0.6257], ["O", "6c", 0.1221, 0.2487, 0.1729], ["O", "6c", 0.1263, 0.8653, 0.4974], ["O", "6c", 0.1951, 0.3881, 0.8021]], "relaxed_in": "r²SCAN+rVV10", "starting_structure": "a measured one from the Crystallography Open Database"}, "values": {"electronic_permittivity": "4.19 (in r²SCAN)", "static_permittivity": 21.3, "refractive_index": "2.048 (in r²SCAN)", "birefringence": "0.149 (in r²SCAN)", "lowest_optical_vibration_at_Γ_in_cm⁻¹": 31, "highest_vibration_at_Γ_without_the_longitudinal_shift_in_cm⁻¹": 976, "highest_vibration_at_Γ_with_the_longitudinal_shift_in_cm⁻¹": 976}, "notes_on_the_results": {"notes": ["Electronic permittivity ε∞, with the ions held: 4.39 in the plane of a and b and 3.79 along c, with a mean of 4.19. Well below the gap and above the vibrations, the mean gives a refractive index of 2.048, and the birefringence is 0.149, with the lower index for a field along c.", "Born charges in e, as means over directions, with their range over an element's sites: Cs +1.43 to +1.51, W +7.51, Te +3.77, O −2.96 to −1.87.", "Static permittivity, with the ions free and the cell held: 26.8 in the plane of a and b and 10.2 along c, with a mean of 21.3. Of the 17.1 that the ions add to the mean, 3.57 comes from the vibration at 177 cm⁻¹ (kinetic energy 58% O and 38% W), 2.56 from that at 98 cm⁻¹ (42% W, 36% Te and 17% O) and 2.38 from that at 141 cm⁻¹ (52% W, 37% O and 11% Te). The lowest vibration that adds 0.1 or more is at 48 cm⁻¹ (88% Cs), and adds 0.66. The polar vibrations' mean frequency, weighted by what each adds and taken over inverse squares, is 121 cm⁻¹.", "Optical vibrations at Γ, without the longitudinal shift, run from 31 to 976 cm⁻¹, and number 105. The lowest one's kinetic energy is 47% Cs, 34% W and 13% O, and the highest one's 99% O. With the field that a long polar wave brings, the highest frequency in any direction is 976 cm⁻¹."]}, "run_times": {"this_calculation": ["Our DFT code, r²SCAN+rVV10 finite-difference Γ-point phonons with their ground state (36 atoms, 32 k-points): 6.1 min on 16 vCPUs (AMD EPYC).", "Our DFT code, r²SCAN DFPT permittivity and Born charges with their ground state (36 atoms, 32 k-points, 32-point k-mesh for the density and further k-points of its own for the field's response): 68 s on 16 vCPUs (AMD EPYC).", "Together these used 1.9 vCPU-hours."]}}